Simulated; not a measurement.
{"formula": "RbKVCl6", "space_group": "C2", "property": "effective masses", "method": {"name": "r²SCAN+U+rVV10 without spin–orbit coupling or phonons, as the bare bands' conductivity masses, averaged over each edge's carriers at 300 K", "program": "The DFT code and BoltzTraP2 26.3.1"}, "notes": ["A carrier's mass is the harmonic mean over directions.", "The distance to the next band is the least at one k-point, among the states within 0.1 eV of the edge.", "A density-of-states mass is that of one band with both spins which would hold as many carriers.", "The moments are held in their order, which a real crystal may have lost at 300 K. Another order, even of nearly the same energy, can halve or double a heavy mass.", "These masses can depend strongly on the U, and with the same U two codes differed by a quarter in one of our tests. Real carriers in such a crystal may hop as small polarons, which are left out.", "Coordinates of k are in the reciprocal axes of the conventional cell.", "The remaining notes are on the crystal's structure and ground state.", "The crystal's structure is within 0.1 Å of space group P312.", "In our tests on five chlorides and bromides, the gap in r²SCAN with a U was up to 1.5 eV too narrow.", "r²SCAN+U+rVV10 can choose the wrong magnetic order, or give one to a crystal that really has none.", "A U can give moments to a compound with one d electron that really has none, as it does the metal SrVO₃, and VO₂, whose ions really pair.", "With a U, an order of the d orbitals can distort a crystal far more than it really does."], "caution": "Some of these results are doubtful; see the notes after them.", "structure": {"cell": {"a": 7.312, "b": 12.626, "c": 6.155, "beta": 90.04}, "sites": [["Rb", "2a", 0, 0, 0], ["K", "2b", 0, 0.3328, 0.5], ["V", "2b", 0, 0.6662, 0.5], ["Cl", "4c", 0.1268, 0.537, 0.2794], ["Cl", "4c", 0.1297, 0.7941, 0.2799], ["Cl", "4c", 0.2393, 0.1669, 0.2805]], "relaxed_in": "r²SCAN+U+rVV10 (U = 1 eV on V)", "starting_structure": "a calculated one from the Alexandria database"}, "values": {"electron_mass_mₑ": 9.0, "electron_masses_by_direction_mₑ": {"along c": 4.1, "along b": 22, "along a": 23}, "electron_density_of_states_mass_mₑ": 4.7, "effective_density_of_conduction_states_at_300_K_per_cm3": 2.5e+20, "conduction_bottom_at": "Γ", "distance_to_the_next_conduction_band_of_its_spin_eV": 0.01, "distance_to_the_conduction_bottom_of_the_other_spin_eV": 0.81, "hole_mass_mₑ": 5.4, "hole_masses_by_direction_mₑ": {"at 10° from the normal to the ab plane": 3.1, "at 10° from a": 7.5, "along b": 9.8}, "hole_density_of_states_mass_mₑ": 3.0, "effective_density_of_valence_states_at_300_K_per_cm3": 1.3e+20, "valence_top_at": "zone-boundary point k = (0, 1, 0)", "distance_to_the_next_valence_band_of_its_spin_eV": 0.38, "distance_to_the_valence_top_of_the_other_spin_eV": 0.48}, "ground_state": {"method": "r²SCAN+U+rVV10", "program": "dft", "energy_above_hull_meV_per_atom": 104, "magnetic_order": "ferromagnetic", "kind_of_order_is_decided_in_this_method": false}, "notes_on_the_results": {"notes": ["The gap of these bands, 1.06 eV, is well under HSE06's, 2.41, but HSE06 can overstate the gaps of such compounds, so either may be the nearer.", "The remaining notes are on the crystal's structure and ground state.", "The crystal's relaxation began in space group P312 with 9 atoms in the primitive cell, and didn't keep that symmetry.", "The magnetic order is undecided, since the lowest states are too close to rank with confidence.", "The gap depends on the order: in r²SCAN+U+rVV10 and on the same k-points, another state, with opposed spins and no net moment, has a gap that is 0.14 eV wider."], "on_the_method": {"known_error": "We have no test on magnets or on bands as narrow as its electrons' and holes', whose masses depend strongly on the functional and the U, and whose real carriers often hop as small polarons."}}, "run_times": {"this_property": ["r²SCAN+U+rVV10 single point with band energies, 4 runs (9 atoms, 120 k-points, spin-polarised): from 23 s to 63 s (both of those: bands at 320 k-points) on 16 vCPUs, summing to 2.8 min.", "BoltzTraP2, band interpolation and Boltzmann transport (9 atoms, 5 bands, 233 irreducible k-points): 4 s on 4 vCPUs (Intel Xeon).", "Together these used 45 vCPU-minutes."]}}